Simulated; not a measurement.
{"formula": "C11H18O3", "space_group": "P2_1", "property": "electric field gradients and quadrupole couplings", "method": {"name": "r²SCAN+rVV10", "program": "dft", "known_error": "In our tests on 74 crystals, 83 quadrupole couplings of various elements lay typically 10% from the measured ones, and within 25% four times in five, though small ones can be far off."}, "notes": ["The gradients are for atoms at rest. Vzz is the tensor's principal value of largest size. A coupling is the size of eQVzz/h, for the isotope's tabulated quadrupole moment Q (Stone, IAEA, INDC(NDS)-0833, 2021). A site's number counts its element's sites in the structure's order.", "Our tests had no ²H. Where water or a CH₃, NH₃ or NH₄ group turns, a measured coupling is an average, and can be far smaller.", "The remaining notes are on the crystal's structure and ground state.", "In a crystal of molecules, the gap in r²SCAN+rVV10 was typically 35 to 45% narrower than by G₀W₀ in our tests."], "caution": "Some of these results are doubtful; see the notes after them.", "values": {"sites": {"C1": {"Vzz_1e21_V_per_m2": 0.51, "asymmetry": 0.39}, "C2": {"Vzz_1e21_V_per_m2": 4.95, "asymmetry": 0.09}, "C3": {"Vzz_1e21_V_per_m2": 0.63, "asymmetry": 0.5}, "C4": {"Vzz_1e21_V_per_m2": 0.84, "asymmetry": 0.42}, "C5": {"Vzz_1e21_V_per_m2": -0.68, "asymmetry": 0.58}, "C6": {"Vzz_1e21_V_per_m2": 3.95, "asymmetry": 0.98}, "C7": {"Vzz_1e21_V_per_m2": 2.89, "asymmetry": 0.29}, "C8": {"Vzz_1e21_V_per_m2": -0.55, "asymmetry": 0.62}, "C9": {"Vzz_1e21_V_per_m2": 2.51, "asymmetry": 0.48}, "C10": {"Vzz_1e21_V_per_m2": 0.93, "asymmetry": 0.19}, "C11": {"Vzz_1e21_V_per_m2": 3.07, "asymmetry": 0.57}, "H1": {"Vzz_1e21_V_per_m2": 2.8, "asymmetry": 0.01, "isotope": "2H", "quadrupole_coupling_size_MHz": 0.194, "highest_NQR_line_MHz": 0.146}, "H2": {"Vzz_1e21_V_per_m2": 2.81, "asymmetry": 0.02, "isotope": "2H", "quadrupole_coupling_size_MHz": 0.194, "highest_NQR_line_MHz": 0.146}, "H3": {"Vzz_1e21_V_per_m2": 2.78, "asymmetry": 0.03, "isotope": "2H", "quadrupole_coupling_size_MHz": 0.192, "highest_NQR_line_MHz": 0.146}, "H4": {"Vzz_1e21_V_per_m2": 2.6, "asymmetry": 0.05, "isotope": "2H", "quadrupole_coupling_size_MHz": 0.18, "highest_NQR_line_MHz": 0.137}, "H5": {"Vzz_1e21_V_per_m2": 2.81, "asymmetry": 0.03, "isotope": "2H", "quadrupole_coupling_size_MHz": 0.194, "highest_NQR_line_MHz": 0.147}, "H6": {"Vzz_1e21_V_per_m2": 2.59, "asymmetry": 0.02, "isotope": "2H", "quadrupole_coupling_size_MHz": 0.179, "highest_NQR_line_MHz": 0.135}, "H7": {"Vzz_1e21_V_per_m2": 2.96, "asymmetry": 0.05, "isotope": "2H", "quadrupole_coupling_size_MHz": 0.204, "highest_NQR_line_MHz": 0.156}, "H8": {"Vzz_1e21_V_per_m2": 3.41, "asymmetry": 0.17, "isotope": "2H", "quadrupole_coupling_size_MHz": 0.235, "highest_NQR_line_MHz": 0.186}, "H9": {"Vzz_1e21_V_per_m2": 2.83, "asymmetry": 0.03, "isotope": "2H", "quadrupole_coupling_size_MHz": 0.196, "highest_NQR_line_MHz": 0.148}, "H10": {"Vzz_1e21_V_per_m2": 2.78, "asymmetry": 0.02, "isotope": "2H", "quadrupole_coupling_size_MHz": 0.192, "highest_NQR_line_MHz": 0.145}, "H11": {"Vzz_1e21_V_per_m2": 2.63, "asymmetry": 0.02, "isotope": "2H", "quadrupole_coupling_size_MHz": 0.182, "highest_NQR_line_MHz": 0.137}, "H12": {"Vzz_1e21_V_per_m2": 2.82, "asymmetry": 0.03, "isotope": "2H", "quadrupole_coupling_size_MHz": 0.195, "highest_NQR_line_MHz": 0.148}, "H13": {"Vzz_1e21_V_per_m2": 2.79, "asymmetry": 0.03, "isotope": "2H", "quadrupole_coupling_size_MHz": 0.193, "highest_NQR_line_MHz": 0.146}, "H14": {"Vzz_1e21_V_per_m2": 2.54, "asymmetry": 0.05, "isotope": "2H", "quadrupole_coupling_size_MHz": 0.175, "highest_NQR_line_MHz": 0.134}, "H15": {"Vzz_1e21_V_per_m2": 2.62, "asymmetry": 0.02, "isotope": "2H", "quadrupole_coupling_size_MHz": 0.181, "highest_NQR_line_MHz": 0.136}, "H16": {"Vzz_1e21_V_per_m2": 2.98, "asymmetry": 0.06, "isotope": "2H", "quadrupole_coupling_size_MHz": 0.206, "highest_NQR_line_MHz": 0.157}, "H17": {"Vzz_1e21_V_per_m2": 2.76, "asymmetry": 0.04, "isotope": "2H", "quadrupole_coupling_size_MHz": 0.191, "highest_NQR_line_MHz": 0.145}, "H18": {"Vzz_1e21_V_per_m2": 2.81, "asymmetry": 0.05, "isotope": "2H", "quadrupole_coupling_size_MHz": 0.194, "highest_NQR_line_MHz": 0.148}, "O1": {"Vzz_1e21_V_per_m2": -16.6, "asymmetry": 0.95, "Vzz_axis": "at 89° to the line to its nearest atom, an H", "isotope": "17O", "quadrupole_coupling_size_MHz": 10.3, "highest_NQR_line_MHz": 2.75}, "O2": {"Vzz_1e21_V_per_m2": 14.2, "asymmetry": 0.42, "Vzz_axis": "at 35° to its shortest bond (to C)", "isotope": "17O", "quadrupole_coupling_size_MHz": 8.81, "highest_NQR_line_MHz": 2.56}, "O3": {"Vzz_1e21_V_per_m2": -13.2, "asymmetry": 0.2, "Vzz_axis": "at 89° to its shortest bond (to C)", "isotope": "17O", "quadrupole_coupling_size_MHz": 8.18, "highest_NQR_line_MHz": 2.43}}}, "structure": {"cell": {"a": 7.436, "b": 6.486, "c": 10.998, "beta": 90.55}, "sites": [["C", "2a", 0.0376, 0, 0.1509], ["C", "2a", 0.1844, 0.7323, 0.3686], ["C", "2a", 0.2094, 0.5757, 0.1609], ["C", "2a", 0.2322, 0.7574, 0.5839], ["C", "2a", 0.2334, 0.9668, 0.1885], ["C", "2a", 0.2507, 0.5398, 0.5393], ["C", "2a", 0.2502, 0.8823, 0.4665], ["C", "2a", 0.2701, 0.7509, 0.2445], ["C", "2a", 0.3246, 0.0639, 0.975], ["C", "2a", 0.3594, 0.8168, 0.6865], ["C", "2a", 0.3638, 1.0041, 0.0877], ["H", "2a", -0.0006, 0.901, 0.0746], ["H", "2a", 0.0158, 0.1595, 0.1224], ["H", "2a", 0.0537, 0.4683, 0.7743], ["H", "2a", 0.0375, 0.7396, 0.3621], ["H", "2a", 0.063, 0.5597, 0.1616], ["H", "2a", 0.0918, 0.7706, 0.613], ["H", "2a", 0.1878, 0.0921, 0.9446], ["H", "2a", 0.2084, 0.1708, 0.5096], ["H", "2a", 0.2668, 0.4286, 0.1896], ["H", "2a", 0.2502, 0.6042, 0.0672], ["H", "2a", 0.2657, 0.0792, 0.2602], ["H", "2a", 0.3355, 0.7256, 0.7681], ["H", "2a", 0.3393, 0.9789, 0.7095], ["H", "2a", 0.3929, 0.917, 0.4508], ["H", "2a", 0.416, 0.7401, 0.2595], ["H", "2a", 0.43, 0.0875, 0.9093], ["H", "2a", 0.4996, 0.7972, 0.6598], ["H", "2a", 0.5044, 0.978, 0.112], ["O", "2a", 0.146, 0.063, 0.4633], ["O", "2a", 0.2286, 0.5294, 0.4188], ["O", "2a", 0.283, 0.3849, 0.5983]], "relaxed_in": "r²SCAN+rVV10", "starting_structure": "a measured one from the Crystallography Open Database"}, "ground_state": {"method": "r²SCAN+rVV10", "program": "dft", "energy_above_hull_meV_per_atom": 136, "magnetic_order": "none"}, "notes_on_the_results": {"notes": ["By Löwdin's projections, O1's p orbital along the axis of Vzz holds 1.92 electrons, and the two across it 1.50 each on average; O2's p orbital along the axis of Vzz holds 1.28 electrons, and the two across it 1.69 each on average; O3's p orbital along the axis of Vzz holds 1.80 electrons, and the two across it 1.49 each on average. These counts move charge from anions to cations, so they compare only between sites with like neighbours, and to about 0.03 electron. In our tests such counts followed large changes of a gradient, but not always those of about 10%.", "Where the asymmetry is near 1, Vzz's sign and axis say little.", "The remaining notes are on the crystal's structure and ground state.", "Its volume ends 6% smaller than in the measured structure from which it began. The calculation leaves out thermal and zero-point expansion."]}, "run_times": {"this_property": ["r²SCAN+rVV10 single point with electric field gradients (64 atoms, 72 k-points): 18 s on 16 vCPUs (AMD EPYC).", "r²SCAN+rVV10 single point (64 atoms, 72 k-points): 32 s on 16 vCPUs (AMD EPYC).", "Together these used 13 vCPU-minutes."]}}